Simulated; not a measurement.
{"formula": "Ca11InSb9", "space_group": "Iba2", "property": "surface energy and band edges", "of": {"face": "(1 0 1)", "terminations": ["Sb, with CaSb at 0.19 Å beneath it as cut", "Ca, with Ca at 0.29 Å and Sb at 0.51 Å beneath it as cut"]}, "method": {"name": "r²SCAN+rVV10 on a slab, with HSE06 for the band edges that are marked so", "program": "dft", "known_error": "We haven't tested such a face's values against measurement."}, "notes": ["The slab's two sides differ, so its energy and stress are their means, and any pair of numbers is in the order of the terminations.", "The slab is bare and stoichiometric. A learned potential (PET-OMat) chose its cut and starting positions, from which r²SCAN+rVV10 relaxed it, with its middle held. A reconstruction may have been missed.", "The values leave out spin–orbit coupling.", "The remaining notes are on the crystal's structure and ground state.", "Without spin–orbit coupling, a narrow gap in r²SCAN+rVV10 of a compound of Sb, Te, Hg or Tl can be too wide as well as too narrow."], "caution": "Some of these results are doubtful; see the notes after them.", "structure": {"cell": {"a": 11.833, "b": 12.521, "c": 16.728}, "sites": [["Ca", "4a", 0, 0, 0], ["Ca", "8c", 0.073, 0.2779, 0.0173], ["Ca", "8c", 0.088, 0.2733, 0.3351], ["Ca", "8c", 0.1632, 0.1765, 0.6763], ["Ca", "8c", 0.1836, 0.4431, 0.8039], ["Ca", "8c", 0.1826, 0.447, 0.5463], ["In", "4a", 0, 0, 0.2833], ["Sb", "4b", 0, 0.5, 0.424], ["Sb", "8c", 0.0356, 0.3914, 0.1784], ["Sb", "8c", 0.1352, 0.1189, 0.1705], ["Sb", "8c", 0.1512, 0.1431, 0.8664], ["Sb", "8c", 0.1753, 0.1769, 0.4938]], "relaxed_in": "r²SCAN+rVV10", "starting_structure": "a calculated one from the Materials Project", "slab": {"atoms": 126, "thickness_A": 29.0, "surface_cell": {"a": 12.01, "b": 12.01, "gamma": 117.1}}}, "values": {"mean_surface_energy_J_per_m2": 0.83, "ionisation_energy_eV": null, "electron_affinity_eV": null, "mean_tensile_surface_stress_averaged_over_directions_N_per_m": 0.6, "outer_atoms_move_out_from_slab_middle_A": [{"Sb": 0.06}, {"Ca": -0.29}]}, "ground_state": {"method": "r²SCAN+rVV10", "program": "dft", "energy_above_hull_meV_per_atom": 0, "magnetic_order": "none"}, "notes_on_the_results": {"notes": ["Once relaxed, the slab seems to have an electric field inside, which tilts its levels from one face to the other. So its levels are unreliable, and aren't given as values.", "The cut breaks 17.1 Ca–Sb (3.04 to 3.66 Å) and 0.8 In–Sb (2.89 Å) bonds per nm², besides 6.2 Ca–Ca (3.59 to 3.97 Å), 1.6 Ca–Sb (3.77 to 3.89 Å) and 0.8 Ca–In (3.44 Å) contacts, for the two new faces together.", "Another cut of this face, which the learned potential puts about as low or lower, wasn't calculated to the end or failed a check."]}, "run_times": {"this_property": ["The learned potential PET-OMat, first guess at the structure, which DFT may not use (42 atoms): 7 s on 4 vCPUs (Intel Xeon).", "The learned potential PET-OMat, screening and relaxations of candidate slabs, 3 runs (at most 128 atoms): from 82 s (1 face) to 5.5 min (12 faces) on 16 vCPUs, summing to 8.2 min.", "r²SCAN+rVV10 relaxation in a fixed cell, 6 runs (cell with vacuum): from 82 s (126 atoms, 2 k-points, 7 steps) to 5.3 min (126 atoms, 4 k-points, 7 steps) on 16 vCPUs, summing to 18 min.", "r²SCAN+rVV10 relaxation in a fixed cell (126 atoms, 12 k-points, cell with vacuum, 5 steps): 6.5 min on 32 vCPUs (Intel Xeon).", "r²SCAN+rVV10 single point, 20 runs: from 12 s (42 atoms, 12 k-points) to 6.9 min (126 atoms, 9 k-points, cell with vacuum) on 16 vCPUs, summing to 50 min.", "r²SCAN+rVV10 single point, 5 runs (126 atoms, 25 k-points, cell with vacuum): 5.5 to 11 min each on 32 vCPUs (Intel Xeon), summing to 44 min.", "r²SCAN+rVV10 single point with band energies, 4 runs: from 17 s (42 atoms, 2×2×2 k-mesh, bands at 1 k-point) to 16 min (126 atoms, 9 k-points, bands at 14 k-points, cell with vacuum) on 16 vCPUs (Intel Xeon), summing to 31 min.", "r²SCAN+rVV10 single point with band energies (126 atoms, 25 k-points, bands at 14 k-points, cell with vacuum): 9.4 min on 32 vCPUs (AMD EPYC).", "HSE06 single point with band energies (42 atoms, 4 k-points, bands at 3 k-points): 75 s on 32 vCPUs (Intel Xeon).", "HSE06 single point, 3 runs (84 atoms, cell with vacuum): from 9.6 min to 13 min (both of those: 4 k-points) on 16 vCPUs (Intel Xeon), summing to 34 min.", "Together these used 71 vCPU-hours.", "These runs were for 5 cuts of its faces together."]}}